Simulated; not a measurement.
{"material": "amorphous La₅₀Sr₅₀ oxide", "nominal_atomic_percent": {"La": 22.22, "O": 55.56, "Sr": 22.22}, "how_its_cells_were_made": "The learned potential PET-MAD-S 1.6 cooled 6 melts of about 99 atoms (starting temperature 3900 to 4300 K) at 85 to 280 K/ps, with its pressure corrected to DFT's, to 45% of their starting temperature, and then to 300 K in a few ps. VASP, in r²SCAN+rVV10 without spin, then relaxed each glass's atoms and volume at 0 K. Springs kept the hot anions from pairing. So fast a quench leaves more disorder than a real glass has, and the composition may really crystallise or unmix.", "cell": "Number 5 of 6. One cell's values scatter about the glass's.", "atoms_in_the_cell": {"La": 22, "O": 55, "Sr": 22}, "structure": {"method": "A learned potential's quench, last relaxed in r²SCAN+rVV10 by our DFT code.", "cubic_cell_side_angstrom": 12.246, "positions_angstrom": {"La": [[6.55, 2.11, 0.69], [1.86, 8.52, 3.39], [2.36, 5.45, 1.29], [8.75, 8.45, 2.44], [5.02, 4.85, 10.98], [4.96, 6.58, 7.53], [3.17, 8.6, 10.77], [10.82, 4.6, 12.18], [7.57, 5.23, 1.34], [1.03, 11.2, 10.49], [11.2, 7.68, 9.48], [6.88, 12.0, 3.73], [0.8, 2.71, 3.97], [0.63, 11.82, 7.24], [11.35, 5.9, 3.19], [1.79, 8.39, 7.31], [10.14, 0.9, 0.26], [2.9, 5.67, 5.01], [4.02, 11.54, 1.01], [11.62, 5.12, 6.59], [9.54, 10.53, 10.08], [7.0, 0.92, 9.63]], "O": [[7.39, 3.7, 3.26], [2.71, 10.68, 2.8], [9.02, 3.34, 0.65], [9.55, 7.28, 4.43], [5.51, 10.98, 5.39], [9.22, 4.95, 6.9], [0.17, 3.88, 8.27], [4.76, 8.37, 8.97], [11.72, 1.06, 2.47], [6.43, 5.7, 8.99], [9.84, 6.43, 1.45], [0.59, 6.96, 4.76], [5.47, 0.49, 11.73], [6.99, 6.95, 2.84], [2.64, 3.91, 3.12], [11.36, 11.24, 11.88], [11.07, 0.82, 6.77], [11.45, 7.43, 7.29], [2.56, 6.21, 7.34], [9.05, 8.42, 9.02], [1.31, 4.13, 5.62], [8.11, 0.49, 1.44], [4.99, 4.6, 5.6], [3.79, 3.83, 8.97], [6.56, 3.05, 10.74], [1.73, 1.06, 5.52], [1.28, 7.6, 9.65], [11.65, 10.36, 8.95], [10.48, 5.61, 10.18], [5.35, 4.16, 1.08], [10.91, 3.78, 4.49], [6.56, 7.42, 6.14], [3.59, 6.66, 11.84], [0.67, 7.12, 1.82], [7.18, 10.76, 9.79], [6.61, 6.45, 11.93], [2.26, 0.31, 12.2], [8.85, 0.7, 4.49], [3.31, 8.33, 5.46], [11.54, 2.49, 11.51], [4.97, 0.91, 8.42], [2.54, 3.92, 11.66], [6.89, 9.94, 2.61], [0.09, 4.25, 1.75], [1.28, 1.0, 9.08], [3.48, 6.97, 2.88], [2.5, 10.36, 8.54], [5.19, 0.92, 2.54], [1.53, 9.67, 12.19], [0.88, 10.19, 5.56], [4.89, 9.63, 12.21], [9.3, 0.63, 10.39], [11.17, 9.74, 2.89], [7.86, 2.4, 8.05], [9.02, 9.29, 12.2]], "Sr": [[7.08, 10.77, 0.17], [1.23, 2.37, 0.57], [1.81, 5.17, 9.58], [3.16, 11.43, 4.98], [0.64, 11.31, 1.66], [11.26, 8.72, 5.24], [6.96, 8.09, 10.2], [2.12, 2.73, 7.37], [8.77, 7.34, 6.96], [10.98, 11.96, 4.36], [3.53, 1.66, 10.28], [9.42, 2.52, 2.95], [4.95, 3.29, 3.37], [5.6, 3.16, 7.58], [11.27, 1.98, 9.18], [9.31, 2.37, 6.22], [8.4, 4.45, 9.26], [11.49, 8.71, 0.62], [7.48, 5.52, 4.84], [5.19, 7.64, 1.27], [5.05, 10.68, 8.02], [5.53, 8.68, 4.47]]}}, "density": {"method": "The volume that VASP's r²SCAN+rVV10 gave after the learned potential's quench.", "known_error": "It was 4% from the measured density (root mean square) in 45 oxide glasses and dense films.", "g_per_cm3": 5.3}, "thermal_conductivity": {"method": "Calculated by the harmonic theory of Allen and Feldman, in r²SCAN+rVV10 without spin, by our plane-wave PAW DFT code. That relaxed the cell's atoms again at its volume, to 0.003 eV/Å, and found its force constants by perturbation theory, at 500 eV and Γ. They were interpolated to 4×4×4 wavevectors, with the long-ranged forces of the Born charges. A mode's diffusivity sums its couplings to the others by the heat flux, and we gave that sum's delta function a Gaussian's standard deviation of 0.73 meV, which is four spacings of the lower half of the modes. The modes have Bose–Einstein statistics, and the structure is frozen at every temperature. Anharmonicity, the long free paths of sound waves, any electrons' heat and a film's interfaces are left out.", "known_error": "It usually reads low, and it failed its check on films. For about 55 bulk oxide glasses at room temperature, it gave a median 0.8 of the measured value, and 0.65 to 1.1 for eight in ten. About a quarter of those were measured as diffusivities, which we multiplied by our own heat capacities. For 19 oxide and nitride films the median was 0.8 too, but that range was 0.5 to 1.6, and it predicted the changes between one laboratory's films no better than assuming none. In–Zn and In–Ga–Zn oxides read 0.45 to 0.75, and no oxide of Hf or Zr could be checked. Other temperatures are nearly unchecked, and the cold values can be much lower still, as Si₃N₄'s was at 100 K.", "at_300_k_w_per_m_k": 0.661, "along_x_y_and_z_at_300_k_w_per_m_k": [0.656, 0.665, 0.661], "by_temperature_w_per_m_k": {"100 K": 0.428, "150 K": 0.536, "200 K": 0.599, "250 K": 0.637, "300 K": 0.661, "400 K": 0.687, "500 K": 0.7, "600 K": 0.708}}, "dielectric_response": {"method": "Perturbation theory in r²SCAN+rVV10 by our DFT code, on a shifted 2×2×2 mesh, with the ions' part from the harmonic modes at Γ. One soft mode can dominate that part in a cell.", "known_error": "These weren't themselves checked against measurements. In 356 oxide cells both constants were a median 2% above those of a method in VASP, whose static constant erred by about 25% against measured oxides. That one was 1.6 to 1.8 times too high for five of nine films with much La or Zr, and only 0.4 to 0.6 of the four highest measured constants, those of Nb₂O₅, SrTa₂O₆, LaLuO₃ and a bismuth borate.", "electronic_dielectric_constant": 3.82, "static_dielectric_constant": 21.3, "mean_born_charges_e": {"La": 3.83, "O": -2.5, "Sr": 2.41}}, "notes_on_the_results": {"remarks": ["4 of the 6 melts showed Bragg peaks at first, and ended amorphous only when cooled again, faster."]}, "run_times": ["r²SCAN+rVV10 relaxation, perturbation theory with a field and Allen–Feldman sums in our DFT code (99 atoms): 884 s on 16 vCPUs (AMD EPYC)."]}